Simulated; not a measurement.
{"formula": "Be2(BO3)(OH)", "space_group": "Pbca", "property": "electric field gradients and quadrupole couplings", "method": {"name": "r²SCAN", "program": "dft", "known_error": "In our tests on 74 crystals, 83 quadrupole couplings of various elements lay typically 10% from the measured ones, and within 25% four times in five, though small ones can be far off."}, "notes": ["The gradients are for atoms at rest. Vzz is the tensor's principal value of largest size. A coupling is the size of eQVzz/h, for the isotope's tabulated quadrupole moment Q (Stone, IAEA, INDC(NDS)-0833, 2021). A site's number counts its element's sites in the structure's order.", "Our tests had no ²H. Where water or a CH₃, NH₃ or NH₄ group turns, a measured coupling is an average, and can be far smaller.", "The remaining notes are on the crystal's structure and ground state.", "The gap in r²SCAN is typically 20 to 30% too narrow, by our tests."], "caution": "Some of these results are doubtful; see the notes after them.", "structure": {"cell": {"a": 4.426, "b": 9.762, "c": 12.139}, "sites": [["Be", "8c", 0.2227, 0.2365, 0.068], ["Be", "8c", 0.24, 0.0015, 0.1889], ["H", "8c", 0.0396, 0.186, 0.7237], ["B", "8c", 0.2267, 0.1057, 0.3933], ["O", "8c", 0.0825, 0.6, 0.1026], ["O", "8c", 0.1173, 0.687, 0.4658], ["O", "8c", 0.1187, 0.5368, 0.3125], ["O", "8c", 0.2051, 0.1618, 0.6746]], "relaxed_in": "r²SCAN", "starting_structure": "a calculated one from the Materials Project"}, "values": {"sites": {"Be1": {"Vzz_1e21_V_per_m2": -0.098, "asymmetry": 0.49, "isotope": "9Be", "quadrupole_coupling_size_MHz": 0.125, "highest_NQR_line_MHz": 0.065}, "Be2": {"Vzz_1e21_V_per_m2": -0.17, "asymmetry": 0.93, "isotope": "9Be", "quadrupole_coupling_size_MHz": 0.217, "highest_NQR_line_MHz": 0.123}, "H": {"Vzz_1e21_V_per_m2": 3.73, "asymmetry": 0.08, "isotope": "2H", "quadrupole_coupling_size_MHz": 0.258, "highest_NQR_line_MHz": 0.198}, "B": {"Vzz_1e21_V_per_m2": 2.58, "asymmetry": 0.04, "Vzz_axis": "at 89° to its shortest bond (to O)", "isotope": "11B", "quadrupole_coupling_size_MHz": 2.54, "highest_NQR_line_MHz": 1.27}, "O1": {"Vzz_1e21_V_per_m2": 6.17, "asymmetry": 0.62, "isotope": "17O", "quadrupole_coupling_size_MHz": 3.82, "highest_NQR_line_MHz": 1.08}, "O2": {"Vzz_1e21_V_per_m2": 6.05, "asymmetry": 0.45, "isotope": "17O", "quadrupole_coupling_size_MHz": 3.74, "highest_NQR_line_MHz": 1.08}, "O3": {"Vzz_1e21_V_per_m2": 6.43, "asymmetry": 0.65, "isotope": "17O", "quadrupole_coupling_size_MHz": 3.98, "highest_NQR_line_MHz": 1.12}, "O4": {"Vzz_1e21_V_per_m2": 11.1, "asymmetry": 0.55, "isotope": "17O", "quadrupole_coupling_size_MHz": 6.84, "highest_NQR_line_MHz": 1.95}}}, "ground_state": {"method": "r²SCAN", "program": "dft", "energy_above_hull_meV_per_atom": 0, "magnetic_order": "none"}, "notes_on_the_results": {"notes": ["Among the atoms of B, Vzz lies along 4 different directions.", "By Löwdin's projections, B's p orbital along the axis of Vzz holds 0.50 electrons, and the two across it 0.62 each on average. These counts move charge from anions to cations, so they compare only between sites with like neighbours, and to about 0.03 electron. In our tests an imbalance of under 0.2 electron followed the gradient poorly.", "Where the asymmetry is near 1, Vzz's sign and axis say little."]}, "run_times": {"this_property": ["r²SCAN single point with electric field gradients (64 atoms, 84 k-points): 14 s on 16 vCPUs (AMD EPYC).", "r²SCAN single point (64 atoms, 84 k-points): 23 s on 16 vCPUs (AMD EPYC).", "Together these used 9.9 vCPU-minutes."]}}